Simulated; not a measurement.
{"formula": "Sc2Ir6P", "space_group": "Fm-3m", "property": "electric field gradients and quadrupole couplings", "method": {"name": "r²SCAN", "program": "dft", "known_error": "These runs use's own PAW data, which differ from the ground state's."}, "notes": ["The gradients are for atoms at rest. Vzz is the tensor's principal value of largest size. A coupling is the size of eQVzz/h, for the isotope's tabulated quadrupole moment Q (Stone, IAEA, INDC(NDS)-0833, 2021).", "Spin–orbit coupling is left out, which can move the gradients at and beside Ir. In our tests it moved some heavy elements' by next to nothing, and Bi's in Bi₂Se₃ by over half."], "structure": {"cell": {"a": 8.229}, "sites": [["Sc", "8c", 0.25, 0.25, 0.25], ["Ir", "24e", 0.2677, 0, 0], ["P", "4a", 0, 0, 0]], "relaxed_in": "r²SCAN", "starting_structure": "a calculated one from the Alexandria database"}, "values": {"sites": {"Sc": {"Vzz_1e21_V_per_m2": 0.0}, "Ir": {"Vzz_1e21_V_per_m2": -3.89, "asymmetry": 0.0, "Vzz_axis": "along ⟨100⟩ (towards a neighbouring P)", "isotope": "191Ir", "quadrupole_coupling_size_MHz": 76.8, "highest_NQR_line_MHz": 38.4}, "P": {"Vzz_1e21_V_per_m2": 0.0}}}, "ground_state": {"method": "r²SCAN", "program": "dft", "energy_above_hull_meV_per_atom": 40, "magnetic_order": "none"}, "notes_on_the_results": {"notes": ["Among the atoms of Ir, Vzz lies along 3 different directions.", "By Löwdin's projections in the DFT code, Ir's d orbitals hold 8.06 electrons, and dxy + dx²−y² − (dxz + dyz)/2 − dz² is +0.24, with z along the axis of Vzz. These counts move charge from anions to cations, so they compare only between sites with like neighbours, and to about 0.03 electron. A positive imbalance makes Vzz more positive, but uneven p orbitals, which aren't counted, often outweigh it.", "The gradient at Ir is less sure than the known error says."]}, "run_times": {"this_property": ["r²SCAN single point with electric field gradients (9 atoms, 14×14×14 k-mesh): 21 s on 4 vCPUs (Intel Xeon).", "r²SCAN single point with electric field gradients on a coarser k-mesh as a check (9 atoms, 11×11×11 k-mesh): 11 s on 4 vCPUs (Intel Xeon).", "r²SCAN single point (9 atoms, 9×9×9 k-mesh): 11 s on 4 vCPUs (AMD EPYC).", "Together these used 2.9 vCPU-minutes."]}}